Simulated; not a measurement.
{"film": "borosilicate glass with four B to 15 Si", "guest": "Re", "method": "Plane-wave PAW DFT in our DFT code, at Γ, in fixed periodic cells with one added atom of the guest. Many starts were proposed by a learned potential, and r²SCAN found every structure here, with a cutoff of 330 eV, coarse grids and a held total spin. Energies are single points at those structures, with a free spin and the program's search for lower electronic states, in r²SCAN, r²SCAN+rVV10 and PBEsol at 570 eV, and in HSE06 and DD-PBE0 at 510 eV. (The cutoffs are smooth, and the program's warnings quote their upper ends, 10% higher.) Another method may prefer another site, spin or path than r²SCAN's. DD-PBE0 is PBE0 with 1/ε∞ of exact exchange, here 0.47. A full shell with a wide gap was tested for a magnetic state only in r²SCAN. There is no spin–orbit coupling, and no thermal or zero-point term. A cell's highest filled and lowest empty Kohn–Sham levels are given where they lie at the guest, shifted for its images, which can put them outside the gap.", "cells": "The film is modelled by 5 periodic cells, with no surface, which were chosen from 12 for a low energy and a wide gap. Each was built from chosen groups, with no dangling bond, by Wooten, Winer and Weaire's bond switching on our own rough springs, at a chosen 2.12 g/cm³, so its chemistry is assumed, and a deposited film has more defects. The learned potential PET-MAD-S 1.6 then relaxed each, with or without a brief anneal, and kept whichever of 40 or more local disturbances lowered it, and r²SCAN+rVV10 relaxed it to zero stress. This record uses 2 of them.", "check_against_measurements": "We found no measured energy of solution or charge level to check these against. Ten ions' bonds in silica, two silicate glasses and As₂Se₃ were a mean of 3.7% from those in X-ray absorption, and mostly too long, which missed our mark of 3%. The measured ions have compensating charges nearby, which these lack, and six are in a glass of another composition.", "known_errors": "Cells scatter by a median 0.14 eV, and in 10 trials another seed's first search moved the stablest energy by a mean of 0.15 eV (each about 6% of a typical one), and at worst by 0.65 eV. In cells four times as large, 9 energies at charge +1 moved by a mean of 0.02 eV (about 1%), 16 at +2 by 0.10 eV (2%), and 10 at higher charges by 0.25 eV (5%), and at worst by 0.53 eV. About a tenth of charged sites have a potential that is centred away from the guest, and can be further off. VASP's r²SCAN, at the same structures, differed from 21 energies of solution by a mean of 0.04 eV (1.5%). A search twice as hard found a site over 0.1 eV lower for 16 of 81 charges, and ended that much higher for 3. Real films have rarer and deeper sites, and other defects, than a few small cells do, and their density may differ.", "film_alone": {"atoms_in_a_cell": {"Si": 30, "B": 8, "O": 72}, "density_g_per_cm3": 2.11, "r²SCAN_permittivity_at_Γ_as_a_median_of_three_cells": {"static": 3.62, "optical": 2.11}, "gap_at_Γ_eV": {"r²SCAN": 6.36, "r²SCAN+rVV10": 6.22, "PBEsol": 5.68, "HSE06": 7.48, "DD-PBE0": 10.54}}, "definitions": "An energy of solution is that of moving one atom from its own crystal (hcp Re, relaxed in each semilocal method on a dense mesh), or from the vacuum, to the lowest site found in a cell. Any electrons go to or from the middle of that method's gap. A real contact sets another Fermi level, and each eV higher adds the charge × 1 eV, so a negative energy needn't mean that the metal dissolves. A charge is the whole cell's, and needn't be the guest's oxidation state. Its images are corrected by Kumagai and Oba's scheme. Charges from 0 to +3 were tried. A learned potential relaxed over 100 starts in a cell, in its voids and its bonds, and at each charge r²SCAN relaxed the lowest few and some others. The guest replaces no atom, so a slow reaction with the film could end lower. A charge has values only if r²SCAN leaves no loose electron, hole or spin in the film in at least half of the cells, though the film's own bonds may take up or give a pair of electrons. A level under 0 or over the gap lies in a band. Two of the film's atoms count as bonded up to 0.33 Å over their covalent radii's sum, unless both are Si, Ge, B or P and they share two or more N, O or C neighbours. A bond is listed as broken or made only if their distance also changes by over 0.5 Å, and a metal's contacts with metals, Si or Ge aren't listed.", "stablest_charge_at_mid-gap": {"r²SCAN": "0", "r²SCAN+rVV10": "0", "PBEsol": "0", "HSE06": "+1", "DD-PBE0": "+2"}, "its_mean_energy_of_solution_eV": {"from_its_crystal": {"r²SCAN": 6.32, "r²SCAN+rVV10": 6.38, "PBEsol": 6.69}, "from_the_free_atom": {"r²SCAN": -1.19, "r²SCAN+rVV10": -1.58, "PBEsol": -2.1, "HSE06": -0.51, "DD-PBE0": -0.46}}, "references'_moments_μB": {"the_free_atom": 5.0}, "mean_charge_levels_over_the_valence_edge_eV": {"r²SCAN": {"+3/+2": -0.33, "+2/+1": 1.72, "+1/0": 2.9}, "r²SCAN+rVV10": {"+3/+2": -0.31, "+2/+1": 1.72, "+1/0": 2.89}, "PBEsol": {"+3/+2": -0.11, "+2/+1": 0.68, "+1/0": 2.53}, "HSE06": {"+3/+2": 0.5, "+2/+1": 2.85, "+1/0": 3.9}, "DD-PBE0": {"+3/+2": 2.14, "+2/+1": 5.55, "+1/0": 5.95}}, "methods_agree_on": {"the_stablest_charge": false, "the_sign_from_its_crystal": true, "the_sign_from_the_free_atom": true}, "by_charge": {"0": {"mean_from_its_crystal_eV": {"r²SCAN": 6.32, "r²SCAN+rVV10": 6.38, "PBEsol": 6.69}, "mean_from_the_free_atom_eV": {"r²SCAN": -1.19, "r²SCAN+rVV10": -1.58, "PBEsol": -2.1, "HSE06": -0.35, "DD-PBE0": 0.49}, "r²SCAN_lowest_sites": {"cell 1": {"from_its_crystal_eV": 6.29, "film's_bonds_changed": {"broken": {"Si–O": 1, "B–O": 1}}, "neighbours_Å": "O 1.68, B 2.11, O 2.21, Si 2.38", "guest's_Bader_charge_e": 0.72, "cell's_moment_μB": 1.0, "guest's_Hirshfeld_moment_μB": 0.61, "highest_filled_level": {"over_the_film's_valence_edge_eV": 2.83, "share_on_the_guest": 0.48}, "lowest_empty_level": {"over_the_film's_valence_edge_eV": 4.39, "share_on_the_guest": 0.49}, "atoms_within_3.6_Å_of_the_guest_xyz": "O 1.11 -0.60 -1.10; B -0.53 -1.73 1.09; O -0.38 2.09 0.63; Si -2.02 -0.41 -1.19; B 0.75 2.02 1.53; O 1.98 1.85 0.95; O -1.35 -1.36 2.14; O -0.21 -3.06 0.95; O 1.80 2.18 -1.70; O -1.72 -1.15 -2.62; O -2.87 0.93 -1.57; O -3.18 -1.28 -0.41"}, "cell 2": {"from_its_crystal_eV": 6.34, "film's_bonds_changed": {"broken": {"B–O": 2}}, "neighbours_Å": "O 1.93, O 1.97, B 2.12, B 2.18", "guest's_Bader_charge_e": 1.14, "cell's_moment_μB": 3.0, "guest's_Hirshfeld_moment_μB": 2.44, "highest_filled_level": {"over_the_film's_valence_edge_eV": 2.66, "share_on_the_guest": 0.58}, "lowest_empty_level": {"over_the_film's_valence_edge_eV": 4.36, "share_on_the_guest": 0.62}, "atoms_within_3.6_Å_of_the_guest_xyz": "O -1.61 -1.02 -0.33; O 1.64 0.22 1.08; B 1.39 0.63 -1.47; B -0.98 1.39 -1.37; O 1.80 -0.25 -2.42; O 2.00 1.83 -1.34; O -1.25 2.63 -0.89; O -1.36 1.06 -2.65; O 1.14 -2.64 -1.32; O -1.00 2.48 1.80; Si 3.21 -0.11 1.11; Si -2.77 -1.66 -1.23"}}}, "+1": {"mean_from_its_crystal_eV": {"r²SCAN": 6.6, "r²SCAN+rVV10": 6.6, "PBEsol": 7.0}, "mean_from_the_free_atom_eV": {"r²SCAN": -0.9, "r²SCAN+rVV10": -1.36, "PBEsol": -1.79, "HSE06": -0.51, "DD-PBE0": -0.19}, "r²SCAN_lowest_sites": {"cell 1": {"from_its_crystal_eV": 6.74, "charge_correction_in_that_eV": 0.45, "film's_bonds_changed": {"broken": {"Si–O": 1, "B–O": 1}}, "neighbours_Å": "O 1.65, B 2.06, O 2.15, O 2.26, Si 2.46", "guest's_Bader_charge_e": 0.96, "cell's_moment_μB": 0, "highest_filled_level": {"over_the_film's_valence_edge_eV": 0.35, "share_on_the_guest": 0.66}, "lowest_empty_level": {"over_the_film's_valence_edge_eV": 2.82, "share_on_the_guest": 0.52}, "atoms_within_3.6_Å_of_the_guest_xyz": "O 1.48 0.73 -0.09; B 0.12 -1.59 -1.30; O -1.65 0.25 1.36; O -2.00 0.36 -0.99; Si 0.53 -1.82 1.57; O -1.17 -2.10 -1.27; Si -2.83 0.92 0.35; B -1.63 -0.58 2.54; Si -2.19 -1.04 -1.95; O -0.83 -1.66 2.54; O 1.05 -2.07 -2.12; O 1.81 -1.50 2.45; O 0.66 -3.34 1.06; B 2.38 -1.71 -2.04"}, "cell 2": {"from_its_crystal_eV": 6.46, "charge_correction_in_that_eV": 0.44, "film's_bonds_changed": {"broken": {"B–O": 1}}, "neighbours_Å": "O 1.89, B 2.16, O 2.18", "guest's_Bader_charge_e": 1.17, "cell's_moment_μB": 4.0, "guest's_Hirshfeld_moment_μB": 3.42, "highest_filled_level": {"over_the_film's_valence_edge_eV": 0.74, "share_on_the_guest": 0.61}, "lowest_empty_level": {"over_the_film's_valence_edge_eV": 3.03, "share_on_the_guest": 0.7}, "atoms_within_3.6_Å_of_the_guest_xyz": "O 1.61 0.19 0.97; B 1.17 0.55 -1.73; O -1.86 -0.17 -1.13; B -1.86 1.01 -1.93; O -1.16 2.30 1.25; O -1.53 2.18 -1.36; O 1.82 1.73 -1.68; O 1.26 -0.33 -2.74; Si 3.17 -0.24 0.78; O 0.89 -2.78 -1.77; Si -2.75 -1.55 -1.59; O 3.32 -1.19 -0.51; O -2.50 -2.52 -0.35; Si -1.88 3.05 -0.01"}}}, "+2": {"mean_from_its_crystal_eV": {"r²SCAN": 8.06, "r²SCAN+rVV10": 8.0, "PBEsol": 9.16}, "mean_from_the_free_atom_eV": {"r²SCAN": 0.56, "r²SCAN+rVV10": 0.04, "PBEsol": 0.37, "HSE06": 0.38, "DD-PBE0": -0.46}, "r²SCAN_lowest_sites": {"cell 1": {"from_its_crystal_eV": 8.16, "charge_correction_in_that_eV": 1.7, "film's_bonds_changed": "none", "neighbours_Å": "O 2.02, O 2.04, O 2.54", "guest's_Bader_charge_e": 1.45, "cell's_moment_μB": 5.0, "guest's_Hirshfeld_moment_μB": 4.44, "highest_filled_level": {"over_the_film's_valence_edge_eV": -1.53, "share_on_the_guest": 0.64}, "lowest_empty_level": {"over_the_film's_valence_edge_eV": 1.39, "share_on_the_guest": 0.81}, "atoms_within_3.6_Å_of_the_guest_xyz": "O -0.85 1.67 -0.75; O 0.87 -1.64 0.85; O 1.30 0.50 2.12; B -2.10 2.11 -0.12; Si 1.74 -1.08 2.21; B 0.70 -3.02 0.38; O -2.15 1.95 1.21; O 2.79 0.00 -1.67; O 1.38 2.15 -2.03; Si -0.17 2.52 -2.09; O -0.55 -3.29 0.01"}, "cell 2": {"from_its_crystal_eV": 7.96, "charge_correction_in_that_eV": 1.69, "film's_bonds_changed": "none", "neighbours_Å": "O 2.05, O 2.10, O 2.42, O 2.64", "guest's_Bader_charge_e": 1.45, "cell's_moment_μB": 5.0, "guest's_Hirshfeld_moment_μB": 4.4, "highest_filled_level": {"over_the_film's_valence_edge_eV": -0.96, "share_on_the_guest": 0.67}, "lowest_empty_level": {"over_the_film's_valence_edge_eV": 1.76, "share_on_the_guest": 0.8}, "atoms_within_3.6_Å_of_the_guest_xyz": "O -1.90 -0.60 0.48; O 1.94 0.80 -0.08; O 0.48 -1.84 1.51; O 1.29 0.19 2.30; B -2.92 -0.41 -0.51; B 1.08 -1.15 2.56; B -2.26 -0.57 1.91; Si 2.41 1.10 1.55; O -2.54 -0.67 -1.76; O -1.85 0.55 2.53; Si 2.20 1.85 -1.43; O 1.59 1.10 -2.70; O 1.36 3.14 -1.03; O 0.20 -3.56 -0.38"}}}, "+3": {"mean_from_its_crystal_eV": {"r²SCAN": 11.57, "r²SCAN+rVV10": 11.42, "PBEsol": 12.11}, "mean_from_the_free_atom_eV": {"r²SCAN": 4.07, "r²SCAN+rVV10": 3.46, "PBEsol": 3.32, "HSE06": 3.62, "DD-PBE0": 2.66}, "r²SCAN_lowest_sites": {"cell 1": {"from_its_crystal_eV": 11.71, "charge_correction_in_that_eV": 3.86, "film's_bonds_changed": "none", "neighbours_Å": "O 2.03, O 2.05, O 2.08, O 2.13, O 2.58, O 2.69", "guest's_Bader_charge_e": 1.91, "cell's_moment_μB": 4.0, "guest's_Hirshfeld_moment_μB": 3.33, "lowest_empty_level": {"over_the_film's_valence_edge_eV": -0.61, "share_on_the_guest": 0.75}, "atoms_within_3.6_Å_of_the_guest_xyz": "O 1.52 0.58 -1.21; O 0.87 -0.93 1.61; O -1.38 -0.12 1.55; O -0.78 0.67 -1.86; O -1.27 -1.72 -1.45; O -1.54 2.06 0.82; Si 0.61 1.60 -2.22; B -1.91 1.20 1.79; Si -0.45 -1.00 2.67; Si -2.03 -0.45 -2.15; O 3.12 -0.63 0.38; Si 2.50 -1.51 1.58; O 0.34 2.96 -1.49; Si 3.18 0.13 -1.03; O -3.24 -0.02 -1.20"}, "cell 2": {"from_its_crystal_eV": 11.43, "charge_correction_in_that_eV": 3.72, "film's_bonds_changed": "none", "neighbours_Å": "O 2.03, O 2.03, O 2.10, O 2.17, O 2.50", "guest's_Bader_charge_e": 1.91, "cell's_moment_μB": 4.0, "guest's_Hirshfeld_moment_μB": 3.42, "lowest_empty_level": {"over_the_film's_valence_edge_eV": -0.67, "share_on_the_guest": 0.75}, "atoms_within_3.6_Å_of_the_guest_xyz": "O -1.27 1.32 0.87; O 1.20 -0.31 1.60; O 1.10 -1.77 -0.25; O -1.56 0.79 -1.28; O -1.83 -1.57 0.66; B -2.20 1.40 -0.20; Si 1.82 -1.89 1.28; B -1.44 1.16 2.35; B -2.04 -2.40 -0.47; B 1.97 0.53 2.57; Si 0.50 -3.01 -1.28; O -1.91 -0.02 2.75; O -1.00 -3.23 -0.77; O 2.22 1.77 2.20"}}}}, "doubts": ["Some of these results are doubtful; see the notes after them."], "notes_on_the_results": {"doubts": ["No lower charge than the stablest was tried.", "At charge 0, the cells' sites rank quite differently in DD-PBE0 than in r²SCAN, so the mean there is probably too high, and its levels unsure.", "At charge +1, the cells' sites rank quite differently in PBEsol and DD-PBE0 than in r²SCAN, so the mean there is probably too high, and its levels unsure."]}, "run_times": ["the guest's starting places, by geometry alone, 2 runs: 10 to 12 s each on 4 vCPUs (AMD EPYC 9755).", "relaxations with a learned potential, and not DFT, 16 runs (111 atoms): 3 to 21 s each on one shared H100.", "relaxations at each charge, in r²SCAN at the searches' cutoff, in our DFT code, 2 runs (111 atoms): 385 to 430 s each on one H100.", "single points in r²SCAN, then r²SCAN+rVV10, then PBEsol, with the search for lower states, in our DFT code, 10 runs (110 to 111 atoms): 58 to 369 s each on 8 vCPUs (AMD EPYC, AMD EPYC 9755).", "single points in HSE06, then DD-PBE0, with the search for lower states, in our DFT code, 2 runs (110 atoms): 16 to 19 s each on one H200.", "single points in HSE06, then DD-PBE0, with the search for lower states, in our DFT code, 8 runs (111 atoms): 27 to 40 s each on one H100.", "relaxations of the film with the guest taken out, in r²SCAN at the searches' cutoff, in our DFT code, 2 runs (110 atoms): 544 to 620 s each on 4 vCPUs (AMD EPYC 9755).", "the free atom in r²SCAN, in our DFT code (1 atoms): 25 s on 8 vCPUs (AMD EPYC).", "the free atom in r²SCAN+rVV10, in our DFT code (1 atoms): 38 s on 8 vCPUs (AMD EPYC).", "the free atom in PBEsol, in our DFT code (1 atoms): 18 s on 8 vCPUs (AMD EPYC).", "the free atom in HSE06, in our DFT code (1 atoms): 29 s on 8 vCPUs (AMD EPYC).", "the free atom in DD-PBE0, in our DFT code (1 atoms): 63 s on 8 vCPUs (AMD EPYC 9755).", "the guest's own crystal, relaxed in r²SCAN, in our DFT code (2 atoms): 18 s on 8 vCPUs (AMD EPYC).", "the guest's own crystal, relaxed in r²SCAN+rVV10, in our DFT code (2 atoms): 19 s on 8 vCPUs (AMD EPYC).", "the guest's own crystal, relaxed in PBEsol, in our DFT code (2 atoms): 13 s on 8 vCPUs (AMD EPYC)."]}